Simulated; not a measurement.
{"series": "On HfF₄(100) with one added HfF₄ unit, MCl₄ hands one Cl to one Hf atom, and leaves with one of the surface's halogen atoms", "what_changes": "the central atom M", "about": "These values are gathered from the members' own records, and the series may have further members that aren't given here. A pair of members is compared in the methods that have both. The methods disagree on it if two put it in opposite orders, each by more than any stated margin, and it's otherwise too close to tell if one is within that margin. Signs are counted likewise. A percentage is null where the mean size is within the margin. Agreement between methods doesn't show that they're right.", "quantities": [{"quantity": "the barrier from the lowest earlier minimum on the surface to the saddle, in eV", "methods_and_checks": ["A model of a step in thermal atomic layer etching. Materials and reagents are varied systematically, so this pair needn't be a known or workable etch. A star marks what is bound to the surface. Each gas is the one written molecule, though some would condense or form dimers, as those of Al and Ga do strongly. Plane-wave PAW DFT on slabs in the DFT code, with no zero-point terms. A learned potential proposed the structures, r²SCAN+rVV10 converged them, and any other method is a single point on those. This sort missed our check against the temperatures at which chlorosilanes begin to exchange Cl for F on fluoride powders, which tests only an order. Over 14 cases, the path's highest point over the free reagent in r²SCAN+rVV10 put 16 of 22 like pairs (73%) in the measured order, where the mark was 75% and chance gives 50%. No other reagent or sort of surface was tested. Si(CH₃)₄, which doesn't react, lay above SiCl₄ on 5 of the 5 fluorides that have both values, where the mark was 5 of 6. No single step's measured barrier was found. RPBE has no dispersion term, so can put a state that dispersion binds, as it does a large adsorbed molecule, far too high. The methods' agreement is therefore also counted without it. A search with twice the effort and another seed led DFT to a highest saddle or a product over 0.1 eV lower in 8 of 28 repeated cases (by up to 1.19 eV), and to another sort of outcome in 3. On bare oxides alone, it found a lower one in 4 of 7. "], "members": [{"member": "Si", "note": "F* + SiCl₄ → Cl* + SiFCl₃. Si goes to a terminal F of the same Hf atom. Its starting surface lies 0.1 eV above its lowest form. Its own record lists a doubt.", "r²SCAN+rVV10": 0.67, "HSE06-D3(BJ)": 0.67, "rev-vdW-DF2": 0.62, "RPBE": 0.37, "ωB97M-V": 0.72}, {"member": "Ti", "note": "F* + TiCl₄ → Cl* + TiFCl₃. Ti goes to a terminal F of the same Hf atom. The Ti–F bond is already made at the path's start, and its forming may have a barrier. In r²SCAN+rVV10 this path's own products lie 1.0 eV above the saddle. Its starting surface lies 0.1 eV above its lowest form.", "r²SCAN+rVV10": 0.17, "HSE06-D3(BJ)": 0.07, "rev-vdW-DF2": 0.1, "RPBE": -0.12, "ωB97M-V": 0.16}], "agreement": {"margin": 0.03, "all methods but RPBE": {"on_each_member's_sign": {"agree": 2, "disagree": 0}, "on_each_pair's_order": {"agree": 1, "disagree": 0}}, "all methods": {"on_each_member's_sign": {"agree": 1, "disagree": 1}, "on_each_pair's_order": {"agree": 1, "disagree": 0}}, "HSE06-D3(BJ) against r²SCAN+rVV10": {"on_each_member's_sign": {"agree": 2, "disagree": 0}, "on_each_pair's_order": {"agree": 1, "disagree": 0}, "mean_difference": -0.05, "mean_absolute_difference_as_percent_of_the_mean_size": 11.9, "mean_absolute_difference_in_changes_between_members_as_percent_of_their_mean_size": 20.0}, "rev-vdW-DF2 against r²SCAN+rVV10": {"on_each_member's_sign": {"agree": 2, "disagree": 0}, "on_each_pair's_order": {"agree": 1, "disagree": 0}, "mean_difference": -0.06, "mean_absolute_difference_as_percent_of_the_mean_size": 14.3, "mean_absolute_difference_in_changes_between_members_as_percent_of_their_mean_size": 4.0}, "ωB97M-V against r²SCAN+rVV10": {"on_each_member's_sign": {"agree": 2, "disagree": 0}, "on_each_pair's_order": {"agree": 1, "disagree": 0}, "mean_difference": 0.02, "mean_absolute_difference_as_percent_of_the_mean_size": 7.1, "mean_absolute_difference_in_changes_between_members_as_percent_of_their_mean_size": 12.0}, "RPBE against r²SCAN+rVV10": {"on_each_member's_sign": {"agree": 1, "disagree": 1}, "on_each_pair's_order": {"agree": 1, "disagree": 0}, "mean_difference": -0.295, "mean_absolute_difference_as_percent_of_the_mean_size": 70.2, "mean_absolute_difference_in_changes_between_members_as_percent_of_their_mean_size": 2.0}}}, {"quantity": "the largest rise on the whole way from the reactants to the products, any desorption included, in eV", "methods_and_checks": ["A model of a step in thermal atomic layer etching. Materials and reagents are varied systematically, so this pair needn't be a known or workable etch. A star marks what is bound to the surface. Each gas is the one written molecule, though some would condense or form dimers, as those of Al and Ga do strongly. Plane-wave PAW DFT on slabs in the DFT code, with no zero-point terms. A learned potential proposed the structures, r²SCAN+rVV10 converged them, and any other method is a single point on those. This sort missed our check against the temperatures at which chlorosilanes begin to exchange Cl for F on fluoride powders, which tests only an order. Over 14 cases, the path's highest point over the free reagent in r²SCAN+rVV10 put 16 of 22 like pairs (73%) in the measured order, where the mark was 75% and chance gives 50%. No other reagent or sort of surface was tested. Si(CH₃)₄, which doesn't react, lay above SiCl₄ on 5 of the 5 fluorides that have both values, where the mark was 5 of 6. No single step's measured barrier was found. RPBE has no dispersion term, so can put a state that dispersion binds, as it does a large adsorbed molecule, far too high. The methods' agreement is therefore also counted without it. A search with twice the effort and another seed led DFT to a highest saddle or a product over 0.1 eV lower in 8 of 28 repeated cases (by up to 1.19 eV), and to another sort of outcome in 3. On bare oxides alone, it found a lower one in 4 of 7. "], "members": [{"member": "Si", "note": "F* + SiCl₄ → Cl* + SiFCl₃. Si goes to a terminal F of the same Hf atom. Its starting surface lies 0.1 eV above its lowest form. In r²SCAN+rVV10 it is the leaving molecule's desorption (with any later settling of the surface), after the exchange, from the most strongly bound state that was found, into which no path was calculated. Along the path alone it's 0.68 eV. Its own record lists a doubt.", "r²SCAN+rVV10": 0.82, "HSE06-D3(BJ)": 0.75, "rev-vdW-DF2": 0.62, "RPBE": 1.11, "ωB97M-V": 0.82}, {"member": "Ti", "note": "F* + TiCl₄ → Cl* + TiFCl₃. Ti goes to a terminal F of the same Hf atom. The Ti–F bond is already made at the path's start, and its forming may have a barrier. In r²SCAN+rVV10 this path's own products lie 1.0 eV above the saddle. Its starting surface lies 0.1 eV above its lowest form.", "r²SCAN+rVV10": 1.2, "HSE06-D3(BJ)": 1.09, "rev-vdW-DF2": 0.79, "RPBE": 0.64, "ωB97M-V": 1.17}], "agreement": {"margin": 0.03, "all methods but RPBE": {"on_each_member's_sign": {"agree": 2, "disagree": 0}, "on_each_pair's_order": {"agree": 1, "disagree": 0}}, "all methods": {"on_each_member's_sign": {"agree": 2, "disagree": 0}, "on_each_pair's_order": {"agree": 0, "disagree": 1}}, "HSE06-D3(BJ) against r²SCAN+rVV10": {"on_each_member's_sign": {"agree": 2, "disagree": 0}, "on_each_pair's_order": {"agree": 1, "disagree": 0}, "mean_difference": -0.09, "mean_absolute_difference_as_percent_of_the_mean_size": 8.9, "mean_absolute_difference_in_changes_between_members_as_percent_of_their_mean_size": 10.5}, "rev-vdW-DF2 against r²SCAN+rVV10": {"on_each_member's_sign": {"agree": 2, "disagree": 0}, "on_each_pair's_order": {"agree": 1, "disagree": 0}, "mean_difference": -0.305, "mean_absolute_difference_as_percent_of_the_mean_size": 30.2, "mean_absolute_difference_in_changes_between_members_as_percent_of_their_mean_size": 55.3}, "ωB97M-V against r²SCAN+rVV10": {"on_each_member's_sign": {"agree": 2, "disagree": 0}, "on_each_pair's_order": {"agree": 1, "disagree": 0}, "mean_difference": -0.015, "mean_absolute_difference_as_percent_of_the_mean_size": 1.5, "mean_absolute_difference_in_changes_between_members_as_percent_of_their_mean_size": 7.9}, "RPBE against r²SCAN+rVV10": {"on_each_member's_sign": {"agree": 2, "disagree": 0}, "on_each_pair's_order": {"agree": 0, "disagree": 1}, "mean_difference": -0.135, "mean_absolute_difference_as_percent_of_the_mean_size": 42.1, "mean_absolute_difference_in_changes_between_members_as_percent_of_their_mean_size": 223.7}}}, {"quantity": "the saddle's energy from the gas, in eV", "methods_and_checks": ["A model of a step in thermal atomic layer etching. Materials and reagents are varied systematically, so this pair needn't be a known or workable etch. A star marks what is bound to the surface. Each gas is the one written molecule, though some would condense or form dimers, as those of Al and Ga do strongly. Plane-wave PAW DFT on slabs in the DFT code, with no zero-point terms. A learned potential proposed the structures, r²SCAN+rVV10 converged them, and any other method is a single point on those. This sort missed our check against the temperatures at which chlorosilanes begin to exchange Cl for F on fluoride powders, which tests only an order. Over 14 cases, the path's highest point over the free reagent in r²SCAN+rVV10 put 16 of 22 like pairs (73%) in the measured order, where the mark was 75% and chance gives 50%. No other reagent or sort of surface was tested. Si(CH₃)₄, which doesn't react, lay above SiCl₄ on 5 of the 5 fluorides that have both values, where the mark was 5 of 6. No single step's measured barrier was found. RPBE has no dispersion term, so can put a state that dispersion binds, as it does a large adsorbed molecule, far too high. The methods' agreement is therefore also counted without it. A search with twice the effort and another seed led DFT to a highest saddle or a product over 0.1 eV lower in 8 of 28 repeated cases (by up to 1.19 eV), and to another sort of outcome in 3. On bare oxides alone, it found a lower one in 4 of 7. "], "members": [{"member": "Si", "note": "F* + SiCl₄ → Cl* + SiFCl₃. Si goes to a terminal F of the same Hf atom. Its starting surface lies 0.1 eV above its lowest form. Its own record lists a doubt.", "r²SCAN+rVV10": 0.06, "HSE06-D3(BJ)": 0.12, "rev-vdW-DF2": 0.24, "RPBE": 1.11, "ωB97M-V": 0.08}, {"member": "Ti", "note": "F* + TiCl₄ → Cl* + TiFCl₃. Ti goes to a terminal F of the same Hf atom. The Ti–F bond is already made at the path's start, and its forming may have a barrier. In r²SCAN+rVV10 this path's own products lie 1.0 eV above the saddle. Its starting surface lies 0.1 eV above its lowest form.", "r²SCAN+rVV10": -0.98, "HSE06-D3(BJ)": -0.97, "rev-vdW-DF2": -0.62, "RPBE": 0.52, "ωB97M-V": -1.0}], "agreement": {"margin": 0.03, "all methods but RPBE": {"on_each_member's_sign": {"agree": 2, "disagree": 0}, "on_each_pair's_order": {"agree": 1, "disagree": 0}}, "all methods": {"on_each_member's_sign": {"agree": 1, "disagree": 1}, "on_each_pair's_order": {"agree": 1, "disagree": 0}}, "HSE06-D3(BJ) against r²SCAN+rVV10": {"on_each_member's_sign": {"agree": 2, "disagree": 0}, "on_each_pair's_order": {"agree": 1, "disagree": 0}, "mean_difference": 0.035, "mean_absolute_difference_as_percent_of_the_mean_size": 6.7, "mean_absolute_difference_in_changes_between_members_as_percent_of_their_mean_size": 4.8}, "rev-vdW-DF2 against r²SCAN+rVV10": {"on_each_member's_sign": {"agree": 2, "disagree": 0}, "on_each_pair's_order": {"agree": 1, "disagree": 0}, "mean_difference": 0.27, "mean_absolute_difference_as_percent_of_the_mean_size": 51.9, "mean_absolute_difference_in_changes_between_members_as_percent_of_their_mean_size": 17.3}, "ωB97M-V against r²SCAN+rVV10": {"on_each_member's_sign": {"agree": 2, "disagree": 0}, "on_each_pair's_order": {"agree": 1, "disagree": 0}, "mean_difference": 0.0, "mean_absolute_difference_as_percent_of_the_mean_size": 3.8, "mean_absolute_difference_in_changes_between_members_as_percent_of_their_mean_size": 3.8}, "RPBE against r²SCAN+rVV10": {"on_each_member's_sign": {"agree": 1, "disagree": 1}, "on_each_pair's_order": {"agree": 1, "disagree": 0}, "mean_difference": 1.27, "mean_absolute_difference_as_percent_of_the_mean_size": 245.2, "mean_absolute_difference_in_changes_between_members_as_percent_of_their_mean_size": 43.3}}}, {"quantity": "the adsorption energy, in eV", "methods_and_checks": ["A model of a step in thermal atomic layer etching. Materials and reagents are varied systematically, so this pair needn't be a known or workable etch. A star marks what is bound to the surface. Each gas is the one written molecule, though some would condense or form dimers, as those of Al and Ga do strongly. Plane-wave PAW DFT on slabs in the DFT code, with no zero-point terms. A learned potential proposed the structures, r²SCAN+rVV10 converged them, and any other method is a single point on those. This sort missed our check against the temperatures at which chlorosilanes begin to exchange Cl for F on fluoride powders, which tests only an order. Over 14 cases, the path's highest point over the free reagent in r²SCAN+rVV10 put 16 of 22 like pairs (73%) in the measured order, where the mark was 75% and chance gives 50%. No other reagent or sort of surface was tested. Si(CH₃)₄, which doesn't react, lay above SiCl₄ on 5 of the 5 fluorides that have both values, where the mark was 5 of 6. No single step's measured barrier was found. RPBE has no dispersion term, so can put a state that dispersion binds, as it does a large adsorbed molecule, far too high. The methods' agreement is therefore also counted without it. A search with twice the effort and another seed led DFT to a highest saddle or a product over 0.1 eV lower in 8 of 28 repeated cases (by up to 1.19 eV), and to another sort of outcome in 3. On bare oxides alone, it found a lower one in 4 of 7. "], "members": [{"member": "Si", "note": "F* + SiCl₄ → Cl* + SiFCl₃. Its starting surface lies 0.1 eV above its lowest form. Its own record lists a doubt.", "r²SCAN+rVV10": -0.61, "HSE06-D3(BJ)": -0.56, "rev-vdW-DF2": -0.38, "RPBE": 0.74, "ωB97M-V": -0.65}, {"member": "Ti", "note": "F* + TiCl₄ → Cl* + TiFCl₃. The gas is bound as an adduct, by its Ti to the surface's F. Its starting surface lies 0.1 eV above its lowest form.", "r²SCAN+rVV10": -1.15, "HSE06-D3(BJ)": -1.04, "rev-vdW-DF2": -0.72, "RPBE": 0.64, "ωB97M-V": -1.16}], "agreement": {"margin": 0.03, "all methods but RPBE": {"on_each_member's_sign": {"agree": 2, "disagree": 0}, "on_each_pair's_order": {"agree": 1, "disagree": 0}}, "all methods": {"on_each_member's_sign": {"agree": 0, "disagree": 2}, "on_each_pair's_order": {"agree": 1, "disagree": 0}}, "HSE06-D3(BJ) against r²SCAN+rVV10": {"on_each_member's_sign": {"agree": 2, "disagree": 0}, "on_each_pair's_order": {"agree": 1, "disagree": 0}, "mean_difference": 0.08, "mean_absolute_difference_as_percent_of_the_mean_size": 9.1, "mean_absolute_difference_in_changes_between_members_as_percent_of_their_mean_size": 11.1}, "rev-vdW-DF2 against r²SCAN+rVV10": {"on_each_member's_sign": {"agree": 2, "disagree": 0}, "on_each_pair's_order": {"agree": 1, "disagree": 0}, "mean_difference": 0.33, "mean_absolute_difference_as_percent_of_the_mean_size": 37.5, "mean_absolute_difference_in_changes_between_members_as_percent_of_their_mean_size": 37.0}, "ωB97M-V against r²SCAN+rVV10": {"on_each_member's_sign": {"agree": 2, "disagree": 0}, "on_each_pair's_order": {"agree": 1, "disagree": 0}, "mean_difference": -0.025, "mean_absolute_difference_as_percent_of_the_mean_size": 2.8, "mean_absolute_difference_in_changes_between_members_as_percent_of_their_mean_size": 5.6}, "RPBE against r²SCAN+rVV10": {"on_each_member's_sign": {"agree": 0, "disagree": 2}, "on_each_pair's_order": {"agree": 1, "disagree": 0}, "mean_difference": 1.57, "mean_absolute_difference_as_percent_of_the_mean_size": 178.4, "mean_absolute_difference_in_changes_between_members_as_percent_of_their_mean_size": 81.5}}}, {"quantity": "the reaction energy, in eV", "methods_and_checks": ["A model of a step in thermal atomic layer etching. Materials and reagents are varied systematically, so this pair needn't be a known or workable etch. A star marks what is bound to the surface. Each gas is the one written molecule, though some would condense or form dimers, as those of Al and Ga do strongly. Plane-wave PAW DFT on slabs in the DFT code, with no zero-point terms. A learned potential proposed the structures, r²SCAN+rVV10 converged them, and any other method is a single point on those. This sort missed our check against the temperatures at which chlorosilanes begin to exchange Cl for F on fluoride powders, which tests only an order. Over 14 cases, the path's highest point over the free reagent in r²SCAN+rVV10 put 16 of 22 like pairs (73%) in the measured order, where the mark was 75% and chance gives 50%. No other reagent or sort of surface was tested. Si(CH₃)₄, which doesn't react, lay above SiCl₄ on 5 of the 5 fluorides that have both values, where the mark was 5 of 6. No single step's measured barrier was found. RPBE has no dispersion term, so can put a state that dispersion binds, as it does a large adsorbed molecule, far too high. The methods' agreement is therefore also counted without it. A search with twice the effort and another seed led DFT to a highest saddle or a product over 0.1 eV lower in 8 of 28 repeated cases (by up to 1.19 eV), and to another sort of outcome in 3. On bare oxides alone, it found a lower one in 4 of 7. "], "members": [{"member": "Si", "note": "F* + SiCl₄ → Cl* + SiFCl₃. The surfaces before and after are each in the lowest form that was found with the ligand on that atom, and not the path's own. Any moves count from a rebuilt surface, 0.09 eV below the prepared one in r²SCAN+rVV10, in which the Hf atom has 6 F as neighbours. r²SCAN+rVV10 chose those forms, and in rev-vdW-DF2, RPBE and HSE06-D3(BJ) the path's own starting surface is lower, and in RPBE the path's own product is lower. Its own record lists a doubt.", "r²SCAN+rVV10": -0.32, "rev-vdW-DF2": -0.23, "RPBE": -0.17, "HSE06-D3(BJ)": -0.29, "ωB97M-V": -0.3}, {"member": "Ti", "note": "F* + TiCl₄ → Cl* + TiFCl₃. The surfaces before and after are each in the lowest form that was found with the ligand on that atom, and not the path's own. Any moves count from a rebuilt surface, 0.09 eV below the prepared one in r²SCAN+rVV10, in which the Hf atom has 6 F as neighbours. r²SCAN+rVV10 chose those forms, and in rev-vdW-DF2, RPBE and HSE06-D3(BJ) the path's own starting surface is lower, and in rev-vdW-DF2 and RPBE the path's own product is lower.", "r²SCAN+rVV10": 0.01, "rev-vdW-DF2": 0.04, "RPBE": 0.04, "HSE06-D3(BJ)": 0.0, "ωB97M-V": -0.02}], "agreement": {"margin": 0.03, "all methods but RPBE": {"on_each_member's_sign": {"agree": 1, "disagree": 0, "too_close_to_tell": 1}, "on_each_pair's_order": {"agree": 1, "disagree": 0}}, "all methods": {"on_each_member's_sign": {"agree": 1, "disagree": 0, "too_close_to_tell": 1}, "on_each_pair's_order": {"agree": 1, "disagree": 0}}, "rev-vdW-DF2 against r²SCAN+rVV10": {"on_each_member's_sign": {"agree": 1, "disagree": 0, "too_close_to_tell": 1}, "on_each_pair's_order": {"agree": 1, "disagree": 0}, "mean_difference": 0.06, "mean_absolute_difference_as_percent_of_the_mean_size": 36.4, "mean_absolute_difference_in_changes_between_members_as_percent_of_their_mean_size": 18.2}, "HSE06-D3(BJ) against r²SCAN+rVV10": {"on_each_member's_sign": {"agree": 1, "disagree": 0, "too_close_to_tell": 1}, "on_each_pair's_order": {"agree": 1, "disagree": 0}, "mean_difference": 0.01, "mean_absolute_difference_as_percent_of_the_mean_size": 12.1, "mean_absolute_difference_in_changes_between_members_as_percent_of_their_mean_size": 12.1}, "ωB97M-V against r²SCAN+rVV10": {"on_each_member's_sign": {"agree": 1, "disagree": 0, "too_close_to_tell": 1}, "on_each_pair's_order": {"agree": 1, "disagree": 0}, "mean_difference": -0.005, "mean_absolute_difference_as_percent_of_the_mean_size": 15.2, "mean_absolute_difference_in_changes_between_members_as_percent_of_their_mean_size": 15.2}, "RPBE against r²SCAN+rVV10": {"on_each_member's_sign": {"agree": 1, "disagree": 0, "too_close_to_tell": 1}, "on_each_pair's_order": {"agree": 1, "disagree": 0}, "mean_difference": 0.09, "mean_absolute_difference_as_percent_of_the_mean_size": 54.5, "mean_absolute_difference_in_changes_between_members_as_percent_of_their_mean_size": 36.4}}}]}